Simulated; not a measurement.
{"formula": "Ba3Au8", "space_group": "Immm", "property": "relaxed structure and formation energy", "method": {"name": "r²SCAN", "program": "our DFT code", "known_error": "On alloys and other crystals with few anions or none in our tests, it missed measured formation enthalpies by 0.05 eV per atom and volumes by 1.5% on average. Its competing phases and elements may have used any of our builds. Put on one zero, their energies agreed within 0.13 meV per atom in nine of ten, but about one magnetic run in fifty ended in another state."}, "notes": ["A learned potential took the relaxation's first steps, and DFT finished it. No distortion of lower symmetry was looked for, except any that an order of spins or orbitals brings, so the crystal may be unstable against one.", "The values with spin–orbit coupling rest on a further run, with no atom moved. All the others leave it out. In our tests on six compounds, our DFT code and VASP differed by 0.01 eV per atom on average in the coupling's effect on the formation energy.", "The hull is built from a list of measured and predicted phases of these elements, in the same method. Most of those were relaxed by a learned potential and then loosely by DFT, which in a few left the potential's cell as it was.", "In our tests the cohesive energies of 22 transition metals missed by 0.4 eV per atom on average, and a compound carries its elements' errors in proportion.", "The states at the Fermi level are averaged over about 0.1 eV.", "A label such as Ba1 counts that element's sites, in the structure's order.", "The formation energy is relative to bcc Ba and fcc Au.", "Our list of phases has no other structure of this formula, so none was compared."], "values": {"formation_energy_eV_per_atom": -0.673, "energy_above_hull_meV_per_atom": 24, "cohesive_energy_eV_per_atom": 3.72, "band_gap_eV": 0.0, "states_at_fermi_level_per_eV_per_atom": 0.27, "unenhanced_sommerfeld_coefficient_mJ_per_K2_per_mol_of_atoms": 0.65, "density_g_per_cm3": 11.21, "volume_Å3_per_atom": 26.77, "magnetic_order": "none", "formation_energy_with_spin_orbit_eV_per_atom": -0.659, "band_gap_with_spin_orbit_eV": 0.0, "states_at_fermi_level_with_spin_orbit_per_eV_per_atom": 0.29, "dimensions_of_bonding": 3, "is_polar": false, "nearest_neighbours_Å": {"Au–Au": 2.71, "Ba–Au": 3.44}, "neighbours": {"Ba1": "12 Au (8 at 3.50 and 4 at 3.55 Å)", "Ba2": "14 Au at 3.44 to 3.80 Å", "Au1": "8 Au (4 at 2.80 and 4 at 3.22 Å) and 4 Ba (2 at 3.49 and 2 at 3.80 Å)", "Au2": "3 Au (2 at 2.75 and 1 at 2.78 Å) and 6 Ba (4 at 3.50 and 2 at 3.64 Å)", "Au3": "3 Au (1 at 2.71 and 2 at 2.75 Å) and 6 Ba at 3.55 Å", "Au4": "5 Au (1 at 2.71 and 4 at 2.80 Å) and 4 Ba at 3.44 Å"}, "lowest_mixture_of_other_formulas": [{"formula": "BaAu2", "space_group": "P6/mmm", "share_of_atoms": 0.636, "formation_energy_eV_per_atom": -0.816, "structure_is_from": "the Materials Project"}, {"formula": "BaAu5", "space_group": "P6/mmm", "share_of_atoms": 0.364, "formation_energy_eV_per_atom": -0.486, "structure_is_from": "the Materials Project"}], "energy_above_that_mixture_meV_per_atom": 24}, "structure": {"cell": {"a": 4.359, "b": 4.727, "c": 28.581}, "sites": [["Ba", "2a", 0, 0, 0], ["Ba", "4j", 0.5, 0, 0.3495], ["Au", "4i", 0, 0, 0.2544], ["Au", "4i", 0, 0, 0.4515], ["Au", "4j", 0.5, 0, 0.098], ["Au", "4j", 0.5, 0, 0.1929]], "relaxed_in": "r²SCAN", "before_relaxation": {"source": "a calculated one from the Alexandria database", "space_group": "Immm", "cell": {"a": 4.401, "b": 4.758, "c": 29.117}, "sites": [["Ba", "2a", 0, 0, 0], ["Ba", "4j", 0.5, 0, 0.3492], ["Au", "4i", 0, 0, 0.2535], ["Au", "4i", 0, 0, 0.4518], ["Au", "4j", 0.5, 0, 0.0982], ["Au", "4j", 0.5, 0, 0.1926]]}}, "notes_on_the_results": {"notes": ["The relaxed crystal is itself among the listed phases, one from Alexandria.", "No lower state came from starting with parallel spins."]}, "run_times": {"relaxation_and_ground_state": ["The learned potential PET-MAD, first guess at the structure, which DFT may not use (11 atoms): 16 s on 4 vCPUs (AMD EPYC).", "Our DFT code, r²SCAN single point, 5 runs (11 atoms): from 9 s (120 k-points, light settings) to 50 s (288 k-points) on 4 vCPUs, summing to 2.4 min.", "Our DFT code, r²SCAN relaxation (11 atoms, 144 k-points, 4 steps): 22 s on 16 vCPUs (AMD EPYC).", "Our DFT code, r²SCAN single point with band energies (11 atoms, 144 k-points, bands at 156 k-points): 14 s on 16 vCPUs (Intel Xeon 6975P-C).", "Our DFT code, r²SCAN single point with density of states (11 atoms, 81 k-points, 648-point k-mesh for the density of states): 20 s on 16 vCPUs (AMD EPYC).", "Our DFT code, r²SCAN+SOC single point with density of states (11 atoms, 81 k-points, 648-point k-mesh for the density of states): 5 s on one H100 GPU.", "Together these used 26 vCPU-minutes and 5 s of an H100."]}}